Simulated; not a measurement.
{"formula": "Ca2VO3(AsO4)", "space_group": "Cm", "property": "dielectric response", "method": {"name": "r²SCAN perturbation theory, at 0 K", "program": "dft", "known_error": "In our tests against measurements, in r²SCAN, electronic permittivities under 5, in transition metals' compounds, were typically 10% off (4 crystals), and static ones under 20 were 4% off (85, mostly measured at room temperature)."}, "notes": ["The indices and the reflectance, at normal incidence, hold well below the gap and above the vibrations, and the polarisability is by Clausius and Mossotti's relation. A single permittivity is a mean over directions, and the single index and the reflectance follow from the mean electronic permittivity. The principal indices are listed lowest first, and the birefringence is their spread.", "Tensors have x along a and y in the plane of a and b, and a Born tensor is that of the atom at its site's listed position, with a row for each direction of the field. An element's sites are numbered in the structure's order.", "The listed frequencies are harmonic, at Γ and transverse, with each degenerate set given once. Stability away from Γ wasn't calculated.", "The static permittivity is for a cell that keeps its shape, so it leaves out any part from a piezoelectric strain.", "The remaining notes are on the crystal's structure and ground state.", "In our tests on thirteen oxides of pentavalent V, the gap in r²SCAN was from 13% narrower than the measured one to 30% wider, and more often wider."], "structure": {"cell": {"a": 7.16, "b": 9.282, "c": 4.926, "beta": 101.98}, "sites": [["Ca", "4b", 0, 0.1941, 0], ["V", "2a", 0.281, 0, 0.5876], ["As", "2a", 0.731, 0, 0.408], ["O", "2a", 0.1169, 0, 0.2874], ["O", "2a", 0.5083, 0, 0.4936], ["O", "2a", 0.8846, 0, 0.713], ["O", "4b", 0.2392, 0.3496, 0.2229], ["O", "4b", 0.2633, 0.1491, 0.777]], "relaxed_in": "r²SCAN", "starting_structure": "a calculated one from the Open Quantum Materials Database"}, "values": {"static_permittivity": 8.28, "electronic_permittivity": 3.16, "ionic_permittivity": 5.12, "refractive_index": 1.78, "principal_refractive_indices": [1.756, 1.768, 1.808], "birefringence": 0.052, "reflectance_below_the_gap": 0.078, "electronic_polarisability_Å3_per_formula_unit": 16.0, "static_permittivity_tensor": [[9.11, 0, -0.65], [0, 7.58, 0], [-0.65, 0, 8.16]], "electronic_permittivity_tensor": [[3.27, 0, 0.01], [0, 3.08, 0], [0.01, 0, 3.13]], "born_charges_e": [{"site": "Ca", "mean": 2.62, "tensor": [[2.52, -0.08, 0.12], [-0.23, 2.67, -0.03], [0.1, -0.18, 2.66]]}, {"site": "V", "mean": 3.81, "tensor": [[4.14, 0, -0.1], [0, 3.53, 0], [-0.08, 0, 3.77]]}, {"site": "As", "mean": 3.96, "tensor": [[4.95, 0, -0.28], [0, 3.45, 0], [-0.15, 0, 3.48]]}, {"site": "O1", "mean": -1.87, "tensor": [[-1.71, 0, -1.14], [0, -1.03, 0], [-1.07, 0, -2.87]]}, {"site": "O2", "mean": -2.18, "tensor": [[-4.65, 0, 1.01], [0, -0.83, 0], [0.96, 0, -1.07]]}, {"site": "O3", "mean": -1.79, "tensor": [[-1.77, 0, -0.67], [0, -1.47, 0], [-0.42, 0, -2.13]]}, {"site": "O4", "mean": -1.78, "tensor": [[-1.71, 0.15, 0.2], [-0.02, -2.03, -0.59], [0.04, -0.64, -1.62]]}, {"site": "O5", "mean": -1.8, "tensor": [[-1.3, 0.23, 0.28], [0.15, -2.47, -1.23], [0.24, -1.27, -1.64]]}], "infrared_active_frequencies_cm-1": [110, 111, 124, 142, 151, 169, 204, 206, 237, 253, 285, 287, 291, 311, 317, 329, 345, 370, 372, 398, 403, 440, 464, 789, 830, 840, 858, 867, 892, 937], "permittivity_that_each_adds": [0.48, 0.36, 0.01, 0.0, 0.0, 0.08, 0.82, 0.0, 0.8, 0.01, 0.43, 0.02, 0.05, 0.3, 0.09, 0.02, 0.06, 0.03, 0.04, 0.51, 0.09, 0.04, 0.02, 0.25, 0.25, 0.28, 0.01, 0.01, 0.02, 0.05], "other_optical_frequencies_cm-1": [], "highest_polar_longitudinal_frequency_cm-1": 992}, "ground_state": {"method": "r²SCAN", "program": "dft", "energy_above_hull_meV_per_atom": 0, "magnetic_order": "none"}, "notes_on_the_results": {"notes": ["Of the 5.12 that the ions add to the mean permittivity, 0.82 comes from the vibration at 204 cm⁻¹ (kinetic energy 70% Ca, 13% O and 12% As), 0.80 from that at 237 cm⁻¹ (55% Ca, 28% O and 12% As) and 0.51 from that at 398 cm⁻¹ (83% O). The lowest vibration that adds 0.1 or more is at 110 cm⁻¹ (82% O and 15% Ca), and adds 0.48. The polar vibrations' mean frequency, weighted by what each adds and taken over inverse squares, is 204 cm⁻¹.", "The lowest optical vibration's kinetic energy is 82% O and 15% Ca, and the highest one's 99% O."]}, "run_times": {"this_property": ["r²SCAN DFPT Γ-point phonons, permittivity and Born charges with their ground state (11 atoms, 60 k-points, further k-points of its own for the field's response): 29 s on 16 vCPUs (AMD EPYC)."]}}